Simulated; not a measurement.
{"formula": "Ba4CaSe5", "space_group": "R-3m", "property": "lattice thermal conductivity", "of": {"temperature_K": 300}, "method": {"name": "the phonons' Boltzmann equation with three-phonon, four-phonon and isotope scattering, and wave-like tunnelling between branches, on forces from r²SCAN+rVV10", "program": "The DFT code, phono3py 4.13 and FourPhonon 1.3, with our own scripts for the force constants", "known_error": "In our test of r²SCAN near 300 K on 44 crystals that are bonded in three dimensions, it lay typically 13% above single crystals' measured values and 50% above polycrystals', and one in ten was off by a factor of 2."}, "notes": ["Ba and Ca are ordered here on sites with like surroundings, over which a real sample may mix them at random. The conductivity is the ordered model's. Scattering by disorder is left out, so the disordered alloy's may be several times lower, above all where it mixes unlike masses.", "The conductivity is a mean over directions, for the perfect lattice as it is at 0 K, whether or not that survives to this temperature.", "The force constants were fitted to the forces in 96 randomly displaced supercells, with Born charges found by perturbation theory with r²SCAN.", "The strongest bonds set the cubic forces' share, which says little of a loosely held atom.", "The carriers' medians are weighted by the heat that each mode carries, and that of the free path needn't be the product of the other two. These medians follow whichever modes still carry the heat, so more scattering can raise them.", "Branches are counted from the lowest at each wavevector.", "The phonons' mesh has 867 wavevectors, and a listed mode's share of the heat is that of all its equivalent wavevectors together. The modes nearest Γ also stand for the longer waves that the mesh misses, so their shares, and those of the lowest frequencies, depend on the mesh.", "Tunnelling between branches is in the conductivity, and is left out of the shares of the heat and of the medians.", "An element's sites are numbered in the order in which the structure lists them.", "Wavevectors q are in the reciprocal axes of the conventional cell.", "The remaining notes are on the crystal's structure and ground state.", "The gap in r²SCAN+rVV10 is typically 20 to 30% too narrow, by our tests."], "values": {"conductivity_W_per_m_K": 3.8, "conductivity_by_axis_W_per_m_K": {"a": 4.0, "b": 4.0, "c": 3.4}, "isotopically_pure_conductivity_W_per_m_K": 3.8, "conductivity_in_100_nm_grains_W_per_m_K": 2.8, "conductivity_by_axis_within_one_100_nm_grain_W_per_m_K": {"a": 3.0, "b": 3.0, "c": 2.3}, "frequency_below_which_heat_is_carried_in_100_nm_grains_cm-1": {"50%": 60, "90%": 104}, "percent_of_heat_by_the_lowest_three_branches_in_100_nm_grains": 41, "lattice_thermal_diffusivity_mm2_per_s": 3.2, "isochoric_heat_capacity_MJ_per_m3_K": 1.19, "heat_carriers": {"median_free_path_nm": 22, "median_speed_km_per_s": 1.7, "median_lifetime_ps": 14, "percent_of_heat_capacity_that_carries_half_the_heat": 4.7}, "frequency_below_which_heat_is_carried_cm-1": {"50%": 54, "90%": 98}, "percent_of_heat_by_frequency_cm-1": {"0 to 20": 11, "20 to 40": 22, "40 to 60": 26, "60 to 80": 22, "80 to 100": 10, "100 to 120": 5, "over 120": 4}, "percent_of_heat_by_branch": {"1": 20, "2": 16, "3": 15, "4": 8, "5": 7, "6": 6, "7 to 30": 28}, "modes_that_carry_the_most_heat": [{"branch": 1, "at": "q = (0, 1/17, 1)", "equivalent_wavevectors": 6, "frequency_cm-1": 15, "speed_km_per_s": 1.9, "lifetime_ps": 180, "percent_of_heat": 2.6}, {"branch": 3, "at": "q = (0, 0, 1)", "equivalent_wavevectors": 2, "frequency_cm-1": 22, "speed_km_per_s": 3.6, "lifetime_ps": 100, "percent_of_heat": 2.5}, {"branch": 1, "at": "q = (1/17, 1/17, 0)", "equivalent_wavevectors": 6, "frequency_cm-1": 16, "speed_km_per_s": 1.8, "lifetime_ps": 190, "percent_of_heat": 1.9}, {"branch": 3, "at": "q = (1/17, 0, 0)", "equivalent_wavevectors": 6, "frequency_cm-1": 19, "speed_km_per_s": 4.1, "lifetime_ps": 27, "percent_of_heat": 1.6}, {"branch": 3, "at": "q = (1/17, 1/17, 1)", "equivalent_wavevectors": 12, "frequency_cm-1": 27, "speed_km_per_s": 1.8, "lifetime_ps": 89, "percent_of_heat": 1.5}, {"branch": 2, "at": "q = (1/17, 0, 1)", "equivalent_wavevectors": 6, "frequency_cm-1": 16, "speed_km_per_s": 2.2, "lifetime_ps": 72, "percent_of_heat": 1.4}, {"branch": 1, "at": "q = (1/17, 0, 1)", "equivalent_wavevectors": 6, "frequency_cm-1": 15, "speed_km_per_s": 2.0, "lifetime_ps": 87, "percent_of_heat": 1.4}, {"branch": 2, "at": "q = (2/17, 0, 1)", "equivalent_wavevectors": 6, "frequency_cm-1": 21, "speed_km_per_s": 1.8, "lifetime_ps": 140, "percent_of_heat": 1.2}], "heat_capacity_weighted_anharmonic_linewidth_percent_of_frequency": 1.2, "cubic_forces_at_classical_thermal_displacements_percent_of_harmonic": 20, "four_phonon_percent_of_heat_carrying_phonons_scattering": 11, "tunnelling_percent_of_conductivity": 4}, "structure": {"cell": {"a": 4.571, "c": 56.197}, "sites": [["Ba", "6c", 0, 0, 0.2013], ["Ba", "6c", 0, 0, 0.396], ["Ca", "3a", 0, 0, 0], ["Se", "3b", 0, 0, 0.5], ["Se", "6c", 0, 0, 0.0974], ["Se", "6c", 0, 0, 0.3053]], "relaxed_in": "r²SCAN+rVV10", "starting_structure": "a calculated one from the Alexandria database"}, "ground_state": {"method": "r²SCAN+rVV10", "program": "dft", "energy_above_hull_meV_per_atom": 27, "magnetic_order": "none"}, "notes_on_the_results": {"notes": ["The conductivity would be 15% higher without four-phonon scattering, and 2% lower in the relaxation-time approximation.", "Our own correction for the longest sound waves, which phono3py's mesh samples poorly, gives 6% of the conductivity.", "The grains' walls are taken to scatter every phonon. The conductivity in grains includes 0.14 W/(m K) of tunnelling, which was calculated again with the walls' scattering added to the modes' widths. The values by axis within one grain include tunnelling.", "Tunnelling isn't calculated again for the mean values without four-phonon scattering and with one isotope of each element, but is held at 0.14 W/(m K).", "By the fitted force constants, the lowest optical mode at Γ is 43 cm⁻¹, moving the atoms mostly perpendicular to c, with 70% of its kinetic energy on Ba (51% on Ba2 and 19% on Ba1) and 30% on Se (22% on Se2); and the lowest mode of the waves that double the cell, at q = (0, 0, 3/2), is 22 cm⁻¹, moving the atoms mostly perpendicular to c, with 65% of its kinetic energy on Ba (47% on Ba1 and 18% on Ba2) and 35% on Se (18% on Se2 and 14% on Se1). Under 40 cm⁻¹ the fit can be off by tens of cm⁻¹, and can hide a weak instability. A mode can be low because its atoms are heavy, so these shares needn't show which atom is held most loosely.", "A separate calculation of its harmonic spectrum, by frozen waves, found no imaginary mode at its own wavevectors."]}, "run_times": {"this_property": ["Drawing of randomly displaced supercells: 1 s on 4 vCPUs (AMD EPYC).", "r²SCAN+rVV10 single point, 98 runs: from 8 s (40 atoms, 4 k-points) to 87 s (50 atoms, 20 k-points) on 16 vCPUs, summing to 22 min.", "r²SCAN+rVV10 single point, 2 runs (30 atoms, 4 k-points): 22 to 24 s each on 4 vCPUs (AMD EPYC).", "r²SCAN DFPT permittivity and Born charges with their ground state (10 atoms, 49 k-points, further k-points of its own for the field's response): 21 s on 16 vCPUs (AMD EPYC).", "phono3py and FourPhonon, phonon Boltzmann transport with three-phonon scattering and randomly sampled four-phonon processes, after a fit of force constants to given forces (10 atoms, 867 three-phonon q-points): 2.9 min on 16 vCPUs (AMD EPYC).", "Together these used 6.8 vCPU-hours."]}}